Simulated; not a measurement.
{"formula": "SrGa2B2O7", "space_group": "Cmcm", "property": "band gap", "method": {"name": "HSE06, without phonons or spin–orbit coupling, but for the values that name the coupling", "program": "dft"}, "notes": ["HSE06's band edges were sought on its k-mesh, at points where the ground state's bands lie at or near their edges, and where its own levels pointed to a narrower gap. So a place that symmetry doesn't fix is usually taken from those bands, and is only rough.", "Coordinates of k are in the reciprocal axes of the conventional cell."], "structure": {"cell": {"a": 11.714, "b": 8.369, "c": 5.702}, "sites": [["Sr", "4c", 0, 0.1835, 0.25], ["Ga", "8g", 0.2092, 0.9158, 0.25], ["B", "8g", 0.1093, 0.5962, 0.25], ["O", "4c", 0, 0.6624, 0.25], ["O", "8e", 0.1298, 0, 0], ["O", "8g", 0.1303, 0.4352, 0.25], ["O", "8g", 0.1995, 0.6965, 0.25]], "relaxed_in": "r²SCAN", "starting_structure": "a measured one from the Crystallography Open Database"}, "values": {"band_gap_eV": 6.02, "gap_type": "indirect", "valence_top_at": "near k = (0, 0.67, 0)", "conduction_bottom_at": "Γ", "least_direct_gap_eV": 6.11, "least_direct_gap_at": "Γ", "band_gap_with_spin_orbit_eV": 6.02}, "ground_state": {"method": "r²SCAN", "program": "dft", "energy_above_hull_meV_per_atom": 5, "band_gap_eV": 4.85, "magnetic_order": "none"}, "notes_on_the_results": {"notes": ["Spin–orbit coupling doesn't change the gap in r²SCAN on this structure, and so is taken not to change HSE06's."], "on_the_method": {"known_error": "In our tests on 19 crystals other than halides to which it gave over 6 eV, HSE06 missed the measured gap, mostly an edge of absorption, by 0.65 eV on average, and was usually too narrow."}}, "run_times": {"this_property": ["HSE06 single point (24 atoms, 36 k-points): 50 s on 16 vCPUs (AMD EPYC).", "r²SCAN+SOC single point with band energies (24 atoms, 36 k-points, with a search for the band edges): 3.8 min on 16 vCPUs (AMD EPYC).", "Together these used 73 vCPU-minutes.", "Of these, the runs added for a study of the band edges with spin–orbit coupling used 60 vCPU-minutes."]}}